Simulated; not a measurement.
{"formula": "Bi2WO4(TeO3)2", "space_group": "C2/c", "property": "refractive index and optical absorption", "method": {"name": "r²SCAN with spin–orbit coupling, by independent particles, with the shift that would give HSE06's gap without the coupling, and without excitons, local fields or phonons", "program": "dft", "known_error": "In our tests it missed 15 measured gaps of compounds of Tl, Pb or Bi by 0.4 eV on average, mostly too low, and eight refractive indices were 4% too high."}, "notes": ["Each transition is smeared by 0.1 eV, which limits how well an onset is placed.", "Local fields would lower the index and the absorption most for light polarised perpendicular to its layers. In our tests on four layered semiconductors, that index less the one within the layers was 0.2 to 0.6 too high, so a large birefringence may be half the real one, and a small one many times too small or of the wrong sign.", "The onsets share the error of HSE06's gap. In our tests on 25 oxides of early transition metals to which it gave 2 to 4 eV, HSE06 missed the measured gap, mostly an edge of absorption, by 0.4 eV on average, and was usually too wide.", "The remaining notes are on the crystal's structure and ground state.", "Without spin–orbit coupling, a wide gap in r²SCAN+rVV10 of an oxide of Bi is typically within about 10% of the measured edge of absorption.", "With spin–orbit coupling a gap in r²SCAN+rVV10 is usually too narrow, so it needn't be nearer the real one than the gap without."], "caution": "The crystal's structure or ground state is in some doubt; see the notes after the results.", "values": {"refractive_index_at_long_wavelengths": 2.32, "electronic_permittivity": 5.38, "refractive_index_at_589_nm": 2.42, "refractive_index_at_589_nm_by_polarisation": {"along b": 2.39, "at 14° from a": 2.41, "at 13° from c": 2.46}, "birefringence_at_long_wavelengths": 0.062, "birefringence_at_589_nm": 0.073, "abbe_number": 17, "onset_of_direct_absorption_at_1_per_μm_eV": 3.77, "onset_above_band_gap_eV": 0.16, "onset_of_direct_absorption_at_10_per_μm_eV": 3.9, "direct_absorption_at_589_nm_per_μm": 0, "efficiency_of_an_ideal_solar_cell_0.5_μm_thick_by_direct_absorption_percent": 0.3}, "structure": {"cell": {"a": 12.478, "b": 5.584, "c": 12.224, "beta": 91.19}, "sites": [["Bi", "8f", 0.0921, 0.2443, 0.0463], ["W", "4e", 0, 0.8142, 0.25], ["Te", "8f", 0.1928, 0.2682, 0.3581], ["O", "8f", 0.0021, 0.0961, 0.8998], ["O", "8f", 0.0761, 0.3942, 0.4383], ["O", "8f", 0.1101, 0.3849, 0.7409], ["O", "8f", 0.1156, 0.1096, 0.2453], ["O", "8f", 0.2186, -0.0024, 0.4499]], "relaxed_in": "r²SCAN+rVV10", "starting_structure": "a calculated one from the Materials Project"}, "ground_state": {"method": "r²SCAN+rVV10", "program": "dft", "energy_above_hull_meV_per_atom": 0, "magnetic_order": "none"}, "notes_on_the_results": {"notes": ["Every transition is moved up by 0.75 eV, which without the coupling would make the least direct gap 4.03 eV, as in HSE06. The coupling narrows r²SCAN's least direct gap by 0.26 eV, to 3.02 eV, which the shift makes 3.77 eV. It narrows r²SCAN's band gap by 0.31 eV, and the same change turns the 3.92 eV in HSE06 into 3.60 eV.", "Up to 11 eV, the mean ε₂, smoothed, has a peak of 6.8 at 6.6 eV.", "Without the coupling, by the same functional and shift, absorption would reach 1 per μm at 4.03 eV, which is 0.11 eV above its band gap of 3.92 eV; the index at 589 nm would be 2.37; the Abbe number would be 20.4; a film's efficiency would be 0.0%.", "The remaining notes are on the crystal's structure and ground state.", "The ground state's band edges weren't searched for again with spin–orbit coupling, so its gap with that may be too wide."]}, "run_times": {"this_property": ["r²SCAN single point (30 atoms, 24 k-points): 17 s on 4 vCPUs (AMD EPYC).", "r²SCAN single point (30 atoms, 108 k-points): 17 s on 16 vCPUs (AMD EPYC).", "r²SCAN single point with band energies, 2 runs (30 atoms, 24 k-points): 10 s (bands at 44 k-points) and 10 s (bands at 12 k-points) on 16 vCPUs (AMD EPYC).", "HSE06 single point with band energies (30 atoms, 24 k-points, bands at 1 k-point): 44 s on 16 vCPUs (AMD EPYC).", "r²SCAN+SOC single point with band energies (30 atoms, 24 k-points, with a search for the band edges over many further k-points): 33 s on 16 vCPUs (AMD EPYC).", "r²SCAN+SOC single point with independent-particle optics (30 atoms, 81 k-points, 648-point k-mesh for the optics, 202 empty bands): 64 min on 32 vCPUs (AMD EPYC).", "r²SCAN single point with independent-particle optics, 2 runs (30 atoms, 101 empty bands): 5.2 min (81 k-points, 648-point k-mesh for the optics) and 5.9 min (50 k-points) on 16 vCPUs (AMD EPYC).", "Together these used 38 vCPU-hours."]}}